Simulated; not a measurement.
{"formula": "Sr4Nb2O9", "space_group": "C2/c", "property": "orbital make-up of the electronic states", "method": {"name": "r²SCAN, with Löwdin's projections of the states", "program": "our DFT code", "known_error": "In our tests on 61 crystals, our DFT code and VASP agreed within 0.05 eV on a centre and 1 point on a share nine times in ten, but another choice of orbitals often changes a share by 10 to 60% of itself, and typically moves a centre by 0.1 eV, or by 0.3 for an early metal's d and 0.7 for a metal's p."}, "notes": ["Our DFT code projects the states on free atoms' orbitals, made orthogonal by Löwdin's method, and our own script averages over energy, so counts and shares are approximate.", "A shell's centre is the mean energy of the middle 80% of its filled states, over all its element's atoms, and its marks are the means around their 10% and 90% points. Its count includes its share of the bonds, so a formally empty shell has one too.", "What a shell has below the lowest energy that is counted, as in the 2s bands of N, O and F, is left out, so its count can be short.", "Energies are from the valence-band top, and states are counted down to −12 eV. A shell may have gaps between its marks, so its centre is a mean and needn't be a level. Weight in a distant band can pull a mark far out, and the centre too.", "The shares of the highest filled and the lowest empty state are means over any states that are degenerate with them. Those within 0.3 eV can differ, since a flatter band nearby can outweigh that state.", "The rest of the states lies in shells that aren't named, such as most elements' outer s, or in no orbital, as between the atoms. Most metals' empty p shells aren't projected on, so their neighbours' counts and shares take in part of that weight.", "The empty d shell of Sr is projected on for the shares, and not for the counts.", "The d shell of Sr is wide enough to take in part of the neighbours' states, so its weight in the filled states can be too high.", "The remaining notes are on the crystal's structure and ground state.", "In a wide-gap oxide of Ti, V, Nb, Ta, Mo or W, the gap in r²SCAN is typically 0 to 15% below the measured edge of absorption, by our tests."], "caution": "The crystal's structure or ground state is in some doubt; see the notes after the results.", "values": {"filled_shells": {"Nb 4d": {"electrons_per_atom": 2.6, "centre_eV": -3.38, "lower_mark_eV": -4.4, "upper_mark_eV": -2.2}, "O 2p": {"electrons_per_atom": 5.1, "centre_eV": -1.85, "lower_mark_eV": -3.7, "upper_mark_eV": -0.5}}, "shares_within_0.3_eV_of_the_valence_band_top_percent": {"O 2p": 94, "Sr 4d": 3, "the rest": 2}, "shares_within_0.3_eV_of_the_conduction_band_bottom_percent": {"Nb 4d": 71, "O 2p": 21, "Sr 4d": 5, "the rest": 3}, "shares_of_the_highest_filled_state_percent": {"O 2p": 95, "Sr 4d": 3, "the rest": 2}, "shares_of_the_lowest_empty_state_percent": {"Nb 4d": 73, "O 2p": 17, "Sr 4d": 6, "the rest": 4}}, "structure": {"cell": {"a": 10.107, "b": 17.752, "c": 10.189, "beta": 109.99}, "sites": [["Sr", "4e", 0, 0.2432, 0.25], ["Sr", "4e", 0, 0.6121, 0.25], ["Sr", "8f", 0.1204, 0.2252, 0.6251], ["Sr", "8f", 0.1161, 0.4268, 0.1298], ["Sr", "8f", 0.1297, 0.0769, 0.1234], ["Nb", "4c", 0.25, 0.25, 0], ["Nb", "4e", 0, 0.9227, 0.25], ["Nb", "8f", 0.2476, 0.4216, 0.4981], ["O", "8f", 0.0821, 0.3128, 0.9738], ["O", "8f", 0.0972, 0.0048, 0.8924], ["O", "8f", 0.0979, 0.1476, 0.4162], ["O", "8f", 0.1133, 0.1655, 0.8788], ["O", "8f", 0.1357, 0.3482, 0.3751], ["O", "8f", 0.1417, 0.4913, 0.8977], ["O", "8f", 0.149, 0.075, 0.6669], ["O", "8f", 0.167, 0.4297, 0.6362], ["O", "8f", 0.2302, 0.2074, 0.1717]], "relaxed_in": "r²SCAN", "starting_structure": "a calculated one from the Alexandria database"}, "ground_state": {"method": "r²SCAN", "program": "our DFT code", "energy_above_hull_meV_per_atom": 8, "magnetic_order": "none"}, "notes_on_the_results": {"notes": ["The remaining notes are on the crystal's structure and ground state.", "The crystal lies 8 meV per atom above another structure of this formula, one from the Materials Project in space group P6_3/m."]}, "run_times": {"this_property": ["Our DFT code, r²SCAN single point with density of states, 2 runs (60 atoms, 3×3×3 k-mesh, 294-point k-mesh for the density of states): 6.2 to 6.3 min each on 16 vCPUs (Intel Xeon).", "Of these, the runs added for the analysis of the shells (methods run: r²SCAN) used 99 vCPU-minutes.", "Of these, the runs added for the analysis of the band edges (methods run: r²SCAN) used 1.7 vCPU-hours.", "A calculation may also rest on runs that weren't added for it."]}}